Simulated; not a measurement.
{"formula": "InPaI6", "space_group": "C2/m", "property": "relaxed structure and formation energy", "method": {"name": "r²SCAN+rVV10", "program": "dft", "known_error": "On compounds of Pa to Cm in our tests, with or without rVV10, it missed over 50 measured formation enthalpies by 0.07 to 0.08 eV per atom and 147 volumes by 2.2% on average. Its competing phases and elements may have used any of our builds. Put on one zero, their energies agreed within 0.13 meV per atom in nine of ten, but about one magnetic run in fifty ended in another state."}, "notes": ["The values with spin–orbit coupling rest on a further run, with no atom moved. All the others leave it out. With Pa to Cm we haven't tested the coupling's effect on the formation energy against measurement, and it can differ much between functionals and between programs.", "The hull is built from a list of measured and predicted phases of these elements, in the same method. Most of those were relaxed by a learned potential and then loosely by DFT, which in a few left the potential's cell as it was.", "In our tests the cohesive energies of Th to Cm missed by up to 1 eV per atom.", "A label such as I1 counts that element's sites, in the structure's order.", "Our list of phases has no other structure of this formula, so none was compared.", "Few compounds of Pa have been made, so a missing competing phase is likelier than usual.", "Protactinium has no stable isotope, so this crystal is radioactive.", "Where empty 5f levels set the gap, that in r²SCAN+rVV10 can be far narrower than a hybrid functional's, and we haven't tested it against measurement.", "With spin–orbit coupling a gap in r²SCAN+rVV10 is usually too narrow, so it needn't be nearer the real one than the gap without."], "values": {"formation_energy_eV_per_atom": -0.905, "energy_above_hull_meV_per_atom": 22, "cohesive_energy_eV_per_atom": 3.18, "band_gap_eV": 0.93, "gap_is_direct": false, "least_direct_gap_eV": 0.94, "density_g_per_cm3": 5.09, "volume_Å3_per_atom": 45.19, "magnetic_order": "none", "formation_energy_with_spin_orbit_eV_per_atom": -0.909, "band_gap_with_spin_orbit_eV": 0.79, "least_direct_gap_with_spin_orbit_eV": 0.83, "dimensions_of_bonding": 2, "is_polar": false, "nearest_neighbours_Å": {"Pa–I": 2.93, "In–I": 3.32}, "neighbours": {"In": "6 I (4 at 3.32 and 2 at 3.33 Å) [InI₆ octahedron, angles 77 to 103°]", "Pa": "6 I (2 at 2.93 and 4 at 2.95 Å) [PaI₆ octahedron]", "I1": "1 Pa at 2.93 Å and 1 In at 3.33 Å", "I2": "1 Pa at 2.95 Å and 1 In at 3.32 Å"}, "lowest_mixture_of_other_formulas": [{"formula": "PaI4", "space_group": "P2_1/c", "share_of_atoms": 0.469, "formation_energy_eV_per_atom": -1.122, "structure_is_by_analogy": true}, {"formula": "In2PaI6", "space_group": "P2_1/c", "share_of_atoms": 0.281, "formation_energy_eV_per_atom": -0.881, "structure_is_from": "OQMD"}, {"formula": "InI3", "space_group": "C2/m", "share_of_atoms": 0.25, "formation_energy_eV_per_atom": -0.614, "structure_is_by_analogy": true}], "energy_above_that_mixture_meV_per_atom": 22}, "structure": {"cell": {"a": 7.939, "b": 12.377, "c": 7.67, "beta": 106.4}, "sites": [["In", "2a", 0, 0, 0], ["Pa", "2d", 0, 0.5, 0.5], ["I", "4i", 0.2432, 0, 0.7099], ["I", "8j", 0.2063, 0.3325, 0.7418]], "relaxed_in": "r²SCAN+rVV10", "before_relaxation": {"source": "a calculated one from the Alexandria database", "space_group": "C2/m", "cell": {"a": 8.109, "b": 13.635, "c": 7.976, "beta": 106.64}, "sites": [["In", "2a", 0, 0, 0], ["Pa", "2d", 0, 0.5, 0.5], ["I", "4i", 0.2652, 0, 0.7216], ["I", "8j", 0.2135, 0.3476, 0.726]]}}, "notes_on_the_results": {"notes": ["DFT reaches this structure both by itself and after a learned potential has taken the relaxation's first steps. No distortion of lower symmetry was looked for, except any that an order of spins or orbitals brings, so the crystal may be unstable against one.", "Through its 6 I, In shares edges with 2 Pa, and corners with 2 Pa. Through its 6 I, Pa shares edges with 2 In, and corners with 2 In.", "The strongest bonds, judged by their lengths, form layers, and the shortest contact between those is I–I at 4.14 Å.", "The formation energy is relative to fcc In, tetragonal Pa and solid I₂.", "No moments survive from a start with parallel spins.", "The band gap is indirect, from a point near k = (0, 0.22, 0.5) to the zone-boundary point k = (0.5, 0.5, −0.5). The least direct gap lies at a point near k = (0, 0.33, 0.5). Here k is in the reciprocal axes of the conventional cell.", "Spin–orbit coupling changes the gap by at most a third, and on average narrows the direct gaps by under a third of the least one, so the bands are taken not to be inverted by it."]}, "run_times": {"relaxation_and_ground_state": ["The learned potential PET-MAD, first guess at the structure, which DFT may not use (8 atoms): 19 s on 4 vCPUs (AMD EPYC).", "r²SCAN+rVV10 single point, 4 runs (8 atoms): from 11 s (32 k-points) to 49 s (128 k-points) on 4 vCPUs (Intel Xeon), summing to 2.2 min.", "r²SCAN+rVV10 relaxation, 2 runs (8 atoms): 8 s (5×5×5 k-mesh, 2 steps) and 12 s (60 k-points, 8 steps) on 16 vCPUs (AMD EPYC).", "r²SCAN+rVV10 relaxation, 2 runs (8 atoms): 16 s (3×3×3 k-mesh, 4 steps) and 31 s (18 k-points, 5 steps) on 4 vCPUs (Intel Xeon).", "r²SCAN+rVV10 single point with band energies, 2 runs (8 atoms, 64 k-points): 9 s (bands at 116 k-points) and 9 s (bands at 67 k-points) on 16 vCPUs (AMD EPYC).", "r²SCAN+rVV10+SOC single point with band energies, 2 runs (8 atoms, 32 k-points): 11 s (with a search for the band edges over many further k-points) and 12 s (bands at 13 k-points) on 16 vCPUs (AMD EPYC).", "Together these used 30 vCPU-minutes."]}}